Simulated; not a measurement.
{"formula": "C10H14Cl6Ga2S2", "space_group": "C2/c", "property": "electric field gradients and quadrupole couplings", "method": {"name": "r²SCAN+rVV10", "program": "dft", "known_error": "In our tests on 74 crystals, 83 quadrupole couplings of various elements lay typically 10% from the measured ones, and within 25% four times in five, though small ones can be far off."}, "notes": ["The gradients are for atoms at rest. Vzz is the tensor's principal value of largest size. A coupling is the size of eQVzz/h, for the isotope's tabulated quadrupole moment Q (Stone, IAEA, INDC(NDS)-0833, 2021). A site's number counts its element's sites in the structure's order.", "Our tests had no ²H. Where water or a CH₃, NH₃ or NH₄ group turns, a measured coupling is an average, and can be far smaller.", "The remaining notes are on the crystal's structure and ground state.", "In a crystal of molecules, the gap in r²SCAN+rVV10 was typically 35 to 45% narrower than by G₀W₀ in our tests."], "caution": "Some of these results are doubtful; see the notes after them.", "structure": {"cell": {"a": 16.899, "b": 10.965, "c": 12.785, "beta": 126.6}, "sites": [["Ga", "8f", 0.1325, 0.2042, 0.2152], ["C", "8f", 0.031, 0.1826, 0.7303], ["C", "8f", 0.032, 0.4039, 0.7329], ["C", "8f", 0.0598, 0.069, 0.6953], ["C", "8f", 0.0626, 0.2937, 0.7143], ["C", "8f", 0.239, 0.4732, 0.0947], ["H", "8f", 0.0044, 0.0132, 0.8746], ["H", "8f", 0.0576, 0.4892, 0.7199], ["H", "8f", 0.0984, 0.0908, 0.6532], ["H", "8f", 0.1109, 0.2932, 0.6848], ["H", "8f", 0.1874, 0.4673, 0.5133], ["H", "8f", 0.224, 0.4699, 0.1665], ["H", "8f", 0.2365, 0.3822, 0.0585], ["S", "8f", 0.1397, 0.0348, 0.333], ["Cl", "8f", 0.0199, 0.2605, 0.406], ["Cl", "8f", 0.1784, 0.1389, 0.0987], ["Cl", "8f", 0.2343, 0.3363, 0.3579]], "relaxed_in": "r²SCAN+rVV10", "starting_structure": "a measured one from the Crystallography Open Database"}, "values": {"sites": {"Ga": {"Vzz_1e21_V_per_m2": 3.53, "asymmetry": 0.4, "isotope": "69Ga", "quadrupole_coupling_size_MHz": 14.6, "highest_NQR_line_MHz": 7.49}, "C1": {"Vzz_1e21_V_per_m2": 2.0, "asymmetry": 0.91}, "C2": {"Vzz_1e21_V_per_m2": 3.19, "asymmetry": 0.07}, "C3": {"Vzz_1e21_V_per_m2": 3.36, "asymmetry": 0.29}, "C4": {"Vzz_1e21_V_per_m2": 3.04, "asymmetry": 0.17}, "C5": {"Vzz_1e21_V_per_m2": 3.53, "asymmetry": 0.05}, "H1": {"Vzz_1e21_V_per_m2": 2.64, "asymmetry": 0.03, "isotope": "2H", "quadrupole_coupling_size_MHz": 0.182, "highest_NQR_line_MHz": 0.138}, "H2": {"Vzz_1e21_V_per_m2": 2.86, "asymmetry": 0.06, "isotope": "2H", "quadrupole_coupling_size_MHz": 0.198, "highest_NQR_line_MHz": 0.151}, "H3": {"Vzz_1e21_V_per_m2": 2.66, "asymmetry": 0.04, "isotope": "2H", "quadrupole_coupling_size_MHz": 0.184, "highest_NQR_line_MHz": 0.14}, "H4": {"Vzz_1e21_V_per_m2": 2.86, "asymmetry": 0.08, "isotope": "2H", "quadrupole_coupling_size_MHz": 0.198, "highest_NQR_line_MHz": 0.152}, "H5": {"Vzz_1e21_V_per_m2": 2.75, "asymmetry": 0.05, "isotope": "2H", "quadrupole_coupling_size_MHz": 0.19, "highest_NQR_line_MHz": 0.145}, "H6": {"Vzz_1e21_V_per_m2": 2.72, "asymmetry": 0.05, "isotope": "2H", "quadrupole_coupling_size_MHz": 0.188, "highest_NQR_line_MHz": 0.143}, "H7": {"Vzz_1e21_V_per_m2": 2.75, "asymmetry": 0.05, "isotope": "2H", "quadrupole_coupling_size_MHz": 0.19, "highest_NQR_line_MHz": 0.145}, "S": {"Vzz_1e21_V_per_m2": -17.2, "asymmetry": 0.66, "isotope": "33S", "quadrupole_coupling_size_MHz": 28.8, "highest_NQR_line_MHz": 15.4}, "Cl1": {"Vzz_1e21_V_per_m2": 18.2, "asymmetry": 0.13, "Vzz_axis": "towards a neighbouring Ga", "isotope": "35Cl", "quadrupole_coupling_size_MHz": 36.0, "highest_NQR_line_MHz": 18.1}, "Cl2": {"Vzz_1e21_V_per_m2": 17.6, "asymmetry": 0.08, "Vzz_axis": "towards a neighbouring Ga", "isotope": "35Cl", "quadrupole_coupling_size_MHz": 34.8, "highest_NQR_line_MHz": 17.4}, "Cl3": {"Vzz_1e21_V_per_m2": 17.8, "asymmetry": 0.02, "Vzz_axis": "towards a neighbouring Ga", "isotope": "35Cl", "quadrupole_coupling_size_MHz": 35.1, "highest_NQR_line_MHz": 17.6}}}, "ground_state": {"method": "r²SCAN+rVV10", "program": "dft", "energy_above_hull_meV_per_atom": 39, "magnetic_order": "none"}, "notes_on_the_results": {"notes": ["By Löwdin's projections, Cl1's p orbital along the axis of Vzz holds 1.61 electrons, and the two across it 1.91 each on average; Cl2's p orbital along the axis of Vzz holds 1.63 electrons, and the two across it 1.92 each on average; Cl3's p orbital along the axis of Vzz holds 1.62 electrons, and the two across it 1.91 each on average. These counts move charge from anions to cations, so they compare only between sites with like neighbours, and to about 0.03 electron. In our tests such counts followed large changes of a gradient, but not always those of about 10%.", "Where the asymmetry is near 1, Vzz's sign and axis say little."]}, "run_times": {"this_property": ["r²SCAN+rVV10 single point with electric field gradients (68 atoms, 45 k-points): 49 s on 16 vCPUs (Intel Xeon).", "r²SCAN+rVV10 single point (68 atoms, 45 k-points): 53 s on 16 vCPUs (Intel Xeon).", "Together these used 27 vCPU-minutes."]}}